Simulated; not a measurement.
{"material": "amorphous In₅₉Hf₃₀Sn₁₁ oxide", "nominal_atomic_percent": {"Hf": 11.09, "In": 21.81, "O": 63.03, "Sn": 4.07}, "how_its_cells_were_made": "The learned potential PET-MAD-S 1.6 cooled 6 melts of about 100 atoms (starting temperature 3900 to 4500 K) at 92 to 260 K/ps, with its pressure corrected to DFT's, to 45% of their starting temperature, and then to 300 K in a few ps. VASP, in r²SCAN+rVV10 without spin, then relaxed each glass's atoms and volume at 0 K. Springs kept the hot anions from pairing. So fast a quench leaves more disorder than a real glass has, and the composition may really crystallise or unmix.", "cells": 6, "density": {"method": "The volume that VASP's r²SCAN+rVV10 gave after the learned potential's quench.", "known_error": "It was 4% from the measured density (root mean square) in 45 oxide glasses and dense films.", "g_per_cm3": 7.62}, "thermal_conductivity": {"method": "Calculated by the harmonic theory of Allen and Feldman, in r²SCAN+rVV10 without spin, by our plane-wave PAW DFT code. That relaxed each cell's atoms again at its volume, to 0.003 eV/Å, and found its force constants by perturbation theory, at 500 eV and Γ. They were interpolated to 4×4×4 wavevectors, with the long-ranged forces of the Born charges. A mode's diffusivity sums its couplings to the others by the heat flux, and we gave that sum's delta function a Gaussian's standard deviation of 0.99 to 1 meV, which is four spacings of the lower half of the modes. The modes have Bose–Einstein statistics, and the structure is frozen at every temperature. Anharmonicity, the long free paths of sound waves, any electrons' heat and a film's interfaces are left out.", "known_error": "It usually reads low, and it failed its check on films. For about 55 bulk oxide glasses at room temperature, it gave a median 0.8 of the measured value, and 0.65 to 1.1 for eight in ten. About a quarter of those were measured as diffusivities, which we multiplied by our own heat capacities. For 19 oxide and nitride films the median was 0.8 too, but that range was 0.5 to 1.6, and it predicted the changes between one laboratory's films no better than assuming none. In–Zn and In–Ga–Zn oxides read 0.45 to 0.75, and no oxide of Hf or Zr could be checked. Other temperatures are nearly unchecked, and the cold values can be much lower still, as Si₃N₄'s was at 100 K.", "numerical_tests": "In tests on three to fourteen oxide cells each, other k-points, a higher cutoff or HSE06 moved the value at 300 K by under 2%. Twice the atoms moved Al₂O₃'s by 2%, and SiO₂'s by −1 ± 8%. VASP's force constants, with our own sum, agreed within 3% in two cells.", "cautions": ["Some of these results are doubtful; see the notes after them."], "at_300_k_w_per_m_k": 0.798, "its_standard_error_over_the_cells": 0.01, "by_cell_at_300_k_w_per_m_k": {"1": 0.809, "2": 0.823, "3": 0.807, "4": 0.772, "5": 0.837, "6": 0.741}, "thermal_diffusivity_at_300_k_mm2_per_s": 0.321, "by_temperature_w_per_m_k": {"100 K": 0.43, "150 K": 0.573, "200 K": 0.676, "250 K": 0.748, "300 K": 0.798, "400 K": 0.859, "500 K": 0.893, "600 K": 0.912}, "notes_on_the_results": {"cautions": ["In cell 1, the Bragg reflections are near or over our limit for a glass, so there may be some crystalline order.", "In cell 6, some interpolated modes away from Γ are imaginary, and are left out."]}}, "minimum_thermal_conductivity": {"method": "Cahill and Pohl's formula, for comparison, with the speeds of sound from Voigt's averages of VASP's r²SCAN+rVV10 elastic constants. For those a learned potential proposed how the ions follow a strain.", "known_error": "For about 75 oxides and nitrides, the value at 300 K was a median 1.0 times the measured one, and 0.7 to 1.6 for eight in ten. Such cells' Young's moduli average about a fifth under the measured ones, so the speeds are probably a tenth low.", "longitudinal_and_transverse_speeds_km_per_s": [4.74, 2.39], "at_300_k_w_per_m_k": 0.87, "at_high_temperature_w_per_m_k": 0.96}, "thermodynamics": {"method": "Our harmonic sums over the same r²SCAN+rVV10 modes of our DFT code, at constant volume.", "known_error": "They weren't checked against measurements. They leave out anharmonicity, expansion, the glass transition and the configurational entropy.", "heat_capacity_j_per_g_k": {"100 K": 0.146, "150 K": 0.211, "200 K": 0.262, "250 K": 0.299, "300 K": 0.326, "400 K": 0.359, "500 K": 0.378, "600 K": 0.389}, "vibrational_entropy_at_300_k_j_per_k_and_mole_of_atoms": 21.8, "zero_point_energy_mev_per_atom": 63.0}, "vibrations": {"method": "Our sums over the same harmonic r²SCAN+rVV10 modes and Allen–Feldman diffusivities of our DFT code, with the cells pooled. A participation ratio is 1 where all atoms share a mode's energy equally.", "known_error": "They weren't checked against measurements. In four cells of various glasses, VASP's wavenumbers agreed within about 5 cm⁻¹ (root mean square). So small a cell describes the lowest band poorly, and overstates a localised mode's participation ratio.", "columns": ["per cent of the modes", "their mean diffusivity in mm²/s", "per cent of the conductivity at 300 K", "their mean participation ratio at Γ", "per cent of the infrared intensity at Γ, by the Born charges of every cell"], "by_wavenumber_per_cm": {"0 to 50": [2.2, 0.763, 6.5, 0.18, 0.3], "50 to 100": [9.5, 0.454, 16.9, 0.27, 1.0], "100 to 150": [11.5, 0.396, 17.6, 0.3, 2.3], "150 to 200": [9.8, 0.358, 13.1, 0.35, 4.4], "200 to 250": [8.5, 0.253, 7.8, 0.35, 6.5], "250 to 300": [7.1, 0.221, 5.4, 0.35, 10.8], "300 to 350": [6.4, 0.254, 5.3, 0.29, 11.5], "350 to 400": [6.5, 0.275, 5.5, 0.29, 15.6], "400 to 450": [6.8, 0.293, 5.6, 0.29, 14.7], "450 to 500": [6.5, 0.28, 4.8, 0.28, 9.9], "500 to 550": [6.4, 0.262, 4.1, 0.27, 9.4], "550 to 600": [5.8, 0.248, 3.2, 0.25, 4.4], "600 to 650": [5.2, 0.238, 2.4, 0.22, 4.1], "650 to 700": [3.9, 0.172, 1.2, 0.18, 2.5], "700 to 750": [2.6, 0.091, 0.4, 0.09, 1.4], "750 to 800": [1.2, 0.037, 0.1, 0.05, 1.0], "800 to 850": [0.2, 0.029, 0.0, 0.03, 0.2]}}, "dielectric_response": {"method": "Perturbation theory in r²SCAN+rVV10 by our DFT code, on a shifted 2×2×2 mesh, with the ions' part from the harmonic modes at Γ. One soft mode can dominate that part in a cell, so these are medians over every cell.", "known_error": "These weren't themselves checked against measurements. In 356 oxide cells both constants were a median 2% above those of a method in VASP, whose static constant erred by about 25% against measured oxides. That one was 1.6 to 1.8 times too high for five of nine films with much La or Zr, and only 0.4 to 0.6 of the four highest measured constants, those of Nb₂O₅, SrTa₂O₆, LaLuO₃ and a bismuth borate.", "electronic_dielectric_constant": 4.32, "static_dielectric_constant": 18.1, "mean_born_charges_e": {"Hf": 4.86, "In": 3.35, "O": -2.27, "Sn": 4.04}}, "notes_on_the_results": {"remarks": ["1 of the 6 melts showed Bragg peaks at first, and ended amorphous only when cooled again, faster."]}, "run_times": ["r²SCAN+rVV10 relaxation, perturbation theory with a field and Allen–Feldman sums in our DFT code, 6 runs (100 to 103 atoms): 660 to 799 s each on 16 vCPUs (AMD EPYC)."]}